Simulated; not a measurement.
{"formula": "AgAu7In2Sn2", "space_group": "I4/mmm", "property": "optical response and colour of a metal", "method": {"name": "r²SCAN", "program": "dft", "known_error": "In our tests on 21 metals, its reflectance near 633 nm missed the measured one by 4 percentage points in the median, but by 19 to 28 in copper, TiN and AuAl₂, and in an earlier test by 38 in VN."}, "notes": ["The spectrum is that of independent particles, without local fields or spin–orbit coupling. The free electrons' damping isn't calculated, but taken as 0.1 eV. The transitions between bands are smeared by 0.1 eV, and their lifetimes, which would smooth peaks and dips, are left out.", "A reflectance is a flat surface's at normal incidence, and the colour is that of its mirror reflection in daylight. They and ε are means over polarisations. The film is free-standing and has that mean ε, and the sunlight is AM1.5G. The sphere is far smaller than the wavelength, and a value for a range is a mean over photon energy.", "r²SCAN puts the filled d bands of Au too high, so any transitions from them begin too low, in a true metal by some tenths of an eV.", "The lowest plasmon is taken as the first energy at which ε₁ rises through zero with an ε₂ under 2, or under 5 if that zero is sharp. The strongest peak of energy loss can lie far higher. Over 8 eV ε₁ often grazes zero, so the plasmon can be many eV wide, and another zero could have counted. Its energy hasn't been tested against measurement."], "structure": {"cell": {"a": 3.97, "c": 34.185}, "sites": [["Ag", "2a", 0, 0, 0], ["Au", "2b", 0, 0, 0.5], ["Au", "4e", 0, 0, 0.2976], ["Au", "8g", 0, 0.5, 0.0651], ["In", "4e", 0, 0, 0.376], ["Sn", "4e", 0, 0, 0.2152]], "relaxed_in": "r²SCAN", "starting_structure": "a calculated one from the Alexandria database"}, "values": {"unscreened_plasma_energy_of_free_electrons_eV": 5.3, "least_unscreened_plasma_energy_over_polarisations_eV": 3.55, "polarisation_of_plasmon_and_onset": "across c", "lowest_plasmon_eV": 9.69, "interband_onset_eV": null, "reflectance_percent": {"450 nm": 74, "550 nm": 82, "633 nm": 83, "650 nm": 83}, "permittivity_at_633_nm": {"ε1": -25, "ε2": 15}, "interband_ε2": {"0.5 eV": 140, "0.75 eV": 74, "1 eV": 65, "1.25 eV": 43, "1.5 eV": 30, "2 eV": 14, "3 eV": 5.8, "5 eV": 3.8}, "plasmonic_quality_−ε1/ε2_at_633_nm": 1.7, "colour_CIELAB": {"L*": 92, "a*": -2, "b*": 6, "C*": 6}, "sunlight_absorbed_by_an_opaque_piece_percent": 20, "daylight_through_a_10_nm_film_percent": 26, "width_of_hyperbolic_range_eV": 0.0, "absorption_of_a_small_sphere_in_water_um2_per_um3": {"400 to 700 nm": 16, "700 to 1350 nm": 2.0}, "mean_interband_ε2_from_800_to_2500_nm": 63}, "ground_state": {"method": "r²SCAN", "program": "dft", "energy_above_hull_meV_per_atom": 75, "magnetic_order": "none"}, "notes_on_the_results": {"notes": ["The free electrons' plasma energy is 5.30 eV (6.0 across c and 3.6 along c). The plasmon is given for light polarised across c, where the crystal conducts best. That polarisation's ε₁ first rises through zero at 8.29 eV, but with an ε₂ of 2.1 that is too damped to count as a plasmon. With such a loss a zero counts only if its width is under a fifth of its energy, and this one's width is more than that energy. The lowest zero that is sharp, or has little loss, is the plasmon at 9.69 eV.", "For light polarised across c, the ε₂ of the transitions between bands is already over 1 at 0.3 eV, the lowest energy that is looked at, so no onset is given. A clear window, in which it stays under 1 just above the plasmon, is looked for only where the plasmon lies under 5 eV.", "At 633 nm, depending on the polarisation, it reflects 84% across c and 81% along c, a contrast of 4 points by the unrounded values.", "The absorption of a small sphere of it in water has no strong, clear peak between 0.5 and 5 eV, but rises to 128 μm² per μm³ by 5 eV. The sphere's plasmon needs ε₁ near −3.5 and a small ε₂.", "The remaining notes are on the crystal's structure and ground state.", "The crystal's relaxation began in space group C2/m with 12 atoms in the primitive cell, and ended within 0.03 Å of the higher symmetry of space group I4/mmm."]}, "run_times": {"this_property": ["r²SCAN single point with independent-particle optics (12 atoms, 256 k-points, 128-point k-mesh for the optics, 182 bands, k·p interpolation between the k-points): 94 s on 16 vCPUs (Intel Xeon)."]}}